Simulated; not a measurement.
{"formula": "Ca2Rh4CuSb3", "space_group": "P-4m2", "property": "plasma frequency and Fermi velocity", "method": {"name": "r²SCAN", "program": "The DFT code and BoltzTraP2 26.3.1", "known_error": "In our tests on 28 metals, its plasma frequencies missed the measured ones by 13% in the median and were mostly too high, most of all in the magnets Fe and FeSn, at 1.7 and 2.6 times the measured."}, "notes": ["BoltzTraP2 interpolated the bands from 252 irreducible k-points. The sums over the Fermi surface are at 300 K, without spin–orbit coupling. The plasma frequency is Drude's, unscreened. All electrons are taken to have one mean free path λ, which isn't calculated. Correlations that make electrons heavier are left out."], "structure": {"cell": {"a": 4.273, "c": 10.935}, "sites": [["Ca", "2g", 0, 0.5, 0.264], ["Rh", "1a", 0, 0, 0], ["Rh", "1b", 0.5, 0.5, 0], ["Rh", "2g", 0, 0.5, 0.6307], ["Cu", "1c", 0.5, 0.5, 0.5], ["Sb", "1d", 0, 0, 0.5], ["Sb", "2g", 0, 0.5, 0.8634]], "relaxed_in": "r²SCAN", "starting_structure": "a calculated one from the Alexandria database"}, "values": {"plasma_frequency_eV": 3.66, "rms_fermi_velocity_1e5_m_per_s": 4.24, "resistivity_times_mean_free_path_1e-16_ohm_m2": 17.1, "lowest_plasma_frequency_eV": 3.41, "highest_plasma_frequency_eV": 3.78, "resistivity_times_mean_free_path_along_best_axis_1e-16_ohm_m2": 15.5, "resistivity_times_mean_free_path_along_worst_axis_1e-16_ohm_m2": 21.6}, "ground_state": {"method": "r²SCAN", "program": "dft", "energy_above_hull_meV_per_atom": 38, "magnetic_order": "none"}, "notes_on_the_results": {"notes": ["The plasma frequency is 3.78 eV in the ab plane and 3.41 along c, with a root mean square of 3.66. On their own k-mesh, these sums have 0.57 states per eV and atom at the Fermi level.", "The resistivity times λ is 15.5 × 10⁻¹⁶ Ω m² in the ab plane and 21.6 along c, with a harmonic mean of 17.1."]}, "run_times": {"this_property": ["r²SCAN single point with band energies (10 atoms, 256 k-points, bands at 50 k-points): 28 s on 4 vCPUs (AMD EPYC).", "r²SCAN single point with band energies, 4 runs (10 atoms, 256 k-points): from 15 s (bands at 105 k-points) to 46 s (bands at 320 k-points) on 16 vCPUs (AMD EPYC), summing to 2.0 min.", "BoltzTraP2, band interpolation and Boltzmann transport, 3 runs (10 atoms, 8 bands): from 3 s (252 irreducible k-points) to 4 s (105 irreducible k-points) on 4 vCPUs (AMD EPYC), summing to 11 s.", "Together these used 34 vCPU-minutes."]}}